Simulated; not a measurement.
{"formula": "Na2HPO4", "space_group": "P2_1/c", "property": "orbital make-up of the electronic states", "method": {"name": "r²SCAN, with Löwdin's projections of the states", "program": "our DFT code", "known_error": "In our tests on 61 crystals, our DFT code and VASP agreed within 0.05 eV on a centre and 1 point on a share nine times in ten, but another choice of orbitals often changes a share by 10 to 60% of itself, and typically moves a centre by 0.1 eV, or by 0.3 for an early metal's d and 0.7 for a metal's p."}, "notes": ["Our DFT code projects the states on free atoms' orbitals, made orthogonal by Löwdin's method, and our own script averages over energy, so counts and shares are approximate.", "A shell's centre is the mean energy of the middle 80% of its filled states, over all its element's atoms, and its marks are the means around their 10% and 90% points. Its count includes its share of the bonds, so a formally empty shell has one too.", "What a shell has below the lowest energy that is counted, as in the 2s bands of N, O and F, is left out, so its count can be short.", "Energies are from the valence-band top, and states are counted down to −12 eV. A shell may have gaps between its marks, so its centre is a mean and needn't be a level. Weight in a distant band can pull a mark far out, and the centre too.", "The shares of the highest filled and the lowest empty state are means over any states that are degenerate with them. Those within 0.3 eV can differ, since a flatter band nearby can outweigh that state.", "The remaining notes are on the crystal's structure and ground state.", "The gap in r²SCAN is typically 20 to 30% too narrow, by our tests."], "caution": "Some of these results are doubtful; see the notes after them.", "structure": {"cell": {"a": 5.413, "b": 6.82, "c": 10.891, "beta": 116.14}, "sites": [["Na", "2a", 0, 0, 0], ["Na", "2c", 0, 0, 0.5], ["Na", "4e", 0.3921, 0.2331, 0.3908], ["H", "4e", 0.0439, 0.5054, 0.2642], ["P", "4e", 0.3376, 0.7485, 0.8091], ["O", "4e", 0.2115, 0.577, 0.8547], ["O", "4e", 0.2173, 0.5538, 0.3461], ["O", "4e", 0.2369, 0.7496, 0.655], ["O", "4e", 0.3536, 0.2432, 0.1055]], "relaxed_in": "r²SCAN", "starting_structure": "a calculated one from the Materials Project"}, "values": {"filled_shells": {"H 1s": {"electrons_per_atom": 0.4, "centre_eV": -7.35, "lower_mark_eV": -8.6, "upper_mark_eV": -3.9}, "P 3p": {"electrons_per_atom": 1.1, "centre_eV": -4.53, "lower_mark_eV": -7.1, "upper_mark_eV": -2.4}, "O 2p": {"electrons_per_atom": 5.1, "centre_eV": -2.39, "lower_mark_eV": -6.1, "upper_mark_eV": -0.3}}, "shares_within_0.3_eV_of_the_valence_band_top_percent": {"O 2p": 99, "the rest": 1}, "shares_within_0.3_eV_of_the_conduction_band_bottom_percent": {"H 1s": 3, "O 2p": 2, "the rest": 95}, "shares_of_the_highest_filled_state_percent": {"O 2p": 99, "the rest": 1}, "shares_of_the_lowest_empty_state_percent": {"H 1s": 3, "the rest": 97}}, "ground_state": {"method": "r²SCAN", "program": "our DFT code", "energy_above_hull_meV_per_atom": 0, "magnetic_order": "none"}, "notes_on_the_results": {"notes": ["The rest of the states lies in shells that aren't named, such as most elements' outer s, or in no orbital, as between the atoms. At the conduction-band bottom it is so large that the named shells are a poor description. Most metals' empty p shells aren't projected on, so their neighbours' counts and shares take in part of that weight."]}, "run_times": {"this_property": ["Our DFT code, r²SCAN single point with density of states (32 atoms, 60 k-points, 480-point k-mesh for the density of states): 70 s on 16 vCPUs (AMD EPYC)."]}}